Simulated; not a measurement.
{"formula": "Bi3SbO7", "space_group": "P-1", "property": "point defect", "of": {"defect": "Pb on Bi's site", "site": ["Bi", "2i", 0.2611, 0.543, 0.3678]}, "method": {"name": "DD-RSH-CAM supercell at one k-point, with the atoms held where r²SCAN left them after a search in PBEsol, and corrected for its size", "program": "VASP 6.6.1, with our DFT code for the band gap and the permittivities, and pydefect 0.10.1 for the correction", "known_error": "Four deep acceptors' levels were 0.4 to 1.2 eV deeper than measured."}, "notes": ["Spin–orbit coupling is left out, and could move a level in the 6p shell of Pb by half an eV or more, though hardly one in its 6s shell.", "Only the nearest neighbours are listed, so longer bonds may be left out.", "In our tests on nine oxides of Zn, Cd or main-group metals, DD-RSH-CAM's gap was always wider than the measured one, by 0.7 eV on average. So this gap may be too wide, and levels may lie nearer one edge or both than is given.", "The remaining notes are on the crystal's structure and ground state.", "With spin–orbit coupling a gap in r²SCAN is usually too narrow, so it needn't be nearer the real one than the gap without."], "caution": "Some of these results are doubtful; see the notes after them.", "values": {"host_band_gap_eV": 4.18, "stable_charges": null, "transition_levels": [{"charges": "+1/-1", "above_valence_band_eV": null, "below_conduction_band_eV": null}]}, "structure": {"cell": {"a": 6.643, "b": 7.032, "c": 7.62, "alpha": 73.5, "beta": 89.24, "gamma": 75.84}, "sites": [["Bi", "2i", 0.2611, 0.543, 0.3678], ["Bi", "2i", 0.2647, 0.4962, 0.8777], ["Bi", "2i", 0.4883, 0.009, 0.2557], ["Sb", "1a", 0, 0, 0], ["Sb", "1b", 0, 0, 0.5], ["O", "2i", 0.0942, 0.9279, 0.2687], ["O", "2i", 0.1118, 0.7026, 0.6189], ["O", "2i", 0.1141, 0.7017, 0.0355], ["O", "2i", 0.2738, 0.0576, 0.524], ["O", "2i", 0.2741, 0.0499, 0.9424], ["O", "2i", 0.4703, 0.3775, 0.1839], ["O", "2i", 0.4722, 0.3381, 0.6371]], "relaxed_in": "r²SCAN", "starting_structure": "a measured one from the Crystallography Open Database"}, "ground_state": {"method": "r²SCAN", "program": "our DFT code", "energy_above_hull_meV_per_atom": 0, "magnetic_order": "none"}, "notes_on_the_results": {"notes": ["Charges from +1 to −1 were calculated, in a supercell of 66 atoms whose images lie 10.0 Å apart. There, at one mean-value k-point, away from Γ, VASP relaxed eleven defect structures with PBEsol, and then, with r²SCAN, the best at each charge that the defect held. A relaxation stops, often at its first step in the second functional, once it is predicted to gain under 4 meV more in the first or 8 meV in the second, and that gain is counted. One that runs out of steps may have up to 50 meV left. The size correction (after Kumagai and Oba) uses a static permittivity of 18 to 54 by axis. Of three sites it is on the one that is lowest at a charge of −1, by 0.28 and 0.57 eV in PBEsol. Its other charges were started only there, and on another site its levels may differ.", "VASP then ran DD-RSH-CAM on two of the defect's structures and on the perfect cell, with the atoms held. Those are the states that were stable in r²SCAN or might become so, and the hybrid hasn't tested any other charge. The valence-band top is the perfect cell's highest level, moved by r²SCAN's step from its k-point to the true top, and the gap of 4.2 eV is DD-RSH-CAM's by our DFT code. These values leave out spin–orbit coupling, which narrows the ground state's gap by 0.25 eV. DD-RSH-CAM's share of exact exchange falls from 100% at short range to 19% at long range, which is the inverse of the crystal's electronic permittivity, and is half way between at 0.4 Å.", "As the Fermi level rises through the gap, the defect's charge seems to go from +1 to −1. (+1/−1) isn't settled: at a charge of 0, the search for a trapped hole found only one that has at most a quarter of its orbital on any one atom, and whose depth this method can't give. Such a carrier can still be a small polaron that one atom shares with its neighbours. By r²SCAN or r²SCAN+rVV10, with the self-interaction taken out, most that we examined had over two thirds of their orbital on seven atoms. Whatever that state's energy, the charges +1 and −1 cross 0.77 eV above the valence-band top and 3.41 eV below the conduction-band bottom, so the acceptor level is at least that deep. The charge of +1 may not be stable at all, since the state at a charge of 0 may lie lower.", "Counting from the valence-band top, the study from r²SCAN's energies, in HSE06's gap of 3.5 eV, has (+1/−1) unsettled at 0.18 eV.", "At a charge of −1, it has 6 O at 2.33 to 2.67 Å, where Bi had 6 O at 2.13 to 2.56 Å. At a charge of +1, it has 6 O at 2.34 to 2.69 Å, where Bi had 6 O at 2.13 to 2.56 Å, and lies 0.5 Å off the site, and two O have formed a bond of 1.55 Å.", "At a charge of +1, DD-RSH-CAM leaves a force of 1.2 eV/Å, net of any in the perfect cell, on an atom, so that state might gain up to some tenths of an eV by relaxing.", "The remaining notes are on the crystal's structure and ground state.", "Without spin–orbit coupling, a wide gap in r²SCAN of an oxide of Bi is typically within about 10% of the measured edge of absorption."]}, "run_times": {"this_property": ["Our DFT code, r²SCAN DFPT permittivity and Born charges with their ground state (22 atoms, 48 k-points, further k-points of its own for the field's response): 4 s on one H100 GPU.", "Our DFT code, RPA@r²SCAN dielectric matrix at one q-point with its ground state (22 atoms, 2 k-points, 1,378 empty bands, 150 eV screening cutoff): 32 s on 16 vCPUs (AMD EPYC).", "Our DFT code, DD-RSH-CAM single point (22 atoms, 36 k-points): 2.4 min on 16 vCPUs (AMD EPYC).", "Our DFT code, DD-RSH-CAM's screened stand-in single point with band energies (22 atoms, 36 k-points, bands at 3 k-points): 6.4 min on 16 vCPUs (AMD EPYC).", "Our DFT code, r²SCAN single point (22 atoms, 36 k-points): 13 s on 4 vCPUs (Intel Xeon 6975P-C).", "Our DFT code, HSE06 single point with band energies (22 atoms, 36 k-points, bands at 3 k-points): 4.4 min on 16 vCPUs (AMD EPYC).", "Our DFT code, r²SCAN single point with band energies (22 atoms, 60 k-points, bands at 4 k-points): 10 s on 16 vCPUs (AMD EPYC).", "Our DFT code, r²SCAN DFPT Γ-point phonons, permittivity and Born charges with their ground state (22 atoms, 48 k-points, further k-points of its own for the field's response): 2.1 min on 16 vCPUs (AMD EPYC).", "pydefect, finite-size charge corrections, 19 runs: 2 to 4 s each on 4 vCPUs (AMD EPYC), summing to 49 s.", "Its runs, timed or not, include those on the perfect crystal, and the semilocal search for the defect's structures."]}}